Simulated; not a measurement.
{"formula": "TlBr", "space_group": "Cmcm", "property": "effective masses", "method": {"name": "r²SCAN+rVV10 without spin–orbit coupling or phonons, as the bare bands' conductivity masses, averaged over each edge's carriers at 300 K", "program": "The DFT code and BoltzTraP2 26.3.1", "known_error": "Without spin–orbit coupling, masses in compounds of Tl, Pb, Bi, Po or At can be far off, and in our tests on two lead chalcogenides were about four times the measured ones or more."}, "notes": ["The layers lie in the ac plane.", "A carrier's mass is the harmonic mean over directions.", "The distance to the next band is the least at one k-point, among the states within 0.1 eV of the edge.", "Spin–orbit coupling on its heavy atoms can change the masses markedly.", "Coordinates of k are in the reciprocal axes of the conventional cell.", "The remaining notes are on the crystal's structure and ground state.", "A real form can lie above another if it is made at high pressure or temperature. DFT can also misrank two forms, as r²SCAN puts rutile above anatase, and hcp Co above bcc.", "Without spin–orbit coupling, the gap in r²SCAN+rVV10 of a halide of Tl or Pb is typically about 10% too narrow.", "With spin–orbit coupling a gap in r²SCAN+rVV10 is usually too narrow, so it needn't be nearer the real one than the gap without."], "caution": "Some of these results are doubtful; see the notes after them.", "structure": {"cell": {"a": 4.31, "b": 12.223, "c": 4.963}, "sites": [["Tl", "4c", 0, 0.1081, 0.25], ["Br", "4c", 0, 0.3628, 0.25]], "relaxed_in": "r²SCAN+rVV10", "starting_structure": "a calculated one from the Materials Project"}, "values": {"electron_mass_mₑ": 0.3, "electron_masses_by_direction_mₑ": {"along c": 0.28, "along a": 0.3, "along b": 0.32}, "electron_mass_within_layers_mₑ": 0.29, "electron_density_of_states_mass_mₑ": 0.61, "effective_density_of_conduction_states_at_300_K_per_cm3": 1.2e+19, "conduction_bottom_at": "near k = (0.44, 0, 0)", "distance_to_the_next_conduction_band_eV": 0.46, "hole_mass_mₑ": 0.5, "hole_masses_by_direction_mₑ": {"along c": 0.34, "along a": 0.56, "along b": 0.81}, "hole_mass_within_layers_mₑ": 0.42, "hole_density_of_states_mass_mₑ": 0.81, "effective_density_of_valence_states_at_300_K_per_cm3": 1.8e+19, "valence_top_at": "near k = (0, 1, 0.4)", "distance_to_the_next_valence_band_eV": 0.08}, "measured": ["Measured on TlBr (Pm-3m): electron mass 0.52 m_e (polaron mass, low temperature, cyclotron resonance).", "Measured on TlBr (Pm-3m): electron mass 0.52 m_e (polaron mass, cyclotron resonance).", "Measured on TlBr (cubic, Pm-3m): electron mass 0.5 m_e (polaron).", "Measured on TlBr (CsCl structure, Pm-3m): electron mass 0.525 m_e (polaron mass, R point).", "Measured on TlBr (phase not stated): electron mass 0.525 m_e (polaron mass, at 5 K or lower, cyclotron resonance).", "Measured on TlBr (cubic, Pm-3m): hole mass 0.7 m_e (polaron)."], "ground_state": {"method": "r²SCAN+rVV10", "program": "dft", "energy_above_hull_meV_per_atom": 9, "magnetic_order": "none"}, "notes_on_the_results": {"notes": ["HSE06 puts the conduction bottom near k = (0, 1, 0.4), so the electrons' masses may differ from these.", "The remaining notes are on the crystal's structure and ground state.", "The crystal lies 9 meV per atom above another structure of this formula, a measured one (COD 9008825) in space group Pm-3m."]}, "run_times": {"this_property": ["r²SCAN+rVV10 single point with band energies, 5 runs (4 atoms, 72 k-points): from 4 s (bands at 2 k-points) to 15 s (bands at 236 k-points) on 4 vCPUs (AMD EPYC), summing to 47 s.", "r²SCAN+rVV10 single point with band energies, 2 runs (4 atoms, 72 k-points, bands at 320 k-points): 6 s each on 16 vCPUs (AMD EPYC).", "BoltzTraP2, band interpolation and Boltzmann transport (4 atoms, 4 bands, 601 irreducible k-points): 34 s on 4 vCPUs (AMD EPYC).", "Together these used 8.6 vCPU-minutes."]}}